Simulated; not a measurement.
{"property": "migration barrier, by several methods", "host": "MoS2", "host_structure": "bulk 2H", "defect": "interstitial Zn", "charge": 2, "unpaired_electrons": 0, "definition": "The highest point of the lowest path that was found on which the guest can travel without end in at least one direction, counted from the defect's lowest form (a form is a relaxed local minimum), at a fixed charge and spin. As for diffusion in equilibrium, the path needn't pass through that form, though a guest that starts there has to get out of it first. The guest may take a host atom's site while that atom stays beside it (within 3.3 Å for the lowest form, unless the path has a lower one, and about 4.7 Å on the way, or 0.3 Å more in the larger cell). It leaves out the energy to form the defect, and any trapping at others. That path is r²SCAN's, for travel within the (0 0 1) plane. A rough first look in r²SCAN tried the charges +2 and 0. This one was taken as the lowest of those over part of the gap. It needn't be the stable one at a given Fermi level.", "in_every_method": "The structures are r²SCAN's, in fixed supercells on the host's measured lattice (Physical Review B 65, 092105, 2002), and the other methods' values are at those. A method shares the doubts of those that it builds on. There is no zero-point, thermal or spin–orbit term, and the two functionals have no added dispersion term. The values are for supercells with no spin polarisation, and a state with opposite moments on two parts of the defect can be lower. A charged cell has a uniform background, and no correction, which would nearly cancel in a barrier.", "check_against_measurements": "Only the two functionals were set against measurements of anything like this defect. The search can miss a lower form or path, which no later method would mend, and a measured barrier can include trapping or be along a harder direction.", "methods": [{"method": "r²SCAN", "program": "dft", "how": "Plane-wave PAW DFT, on the host's measured lattice (Physical Review B 65, 092105, 2002), with the supercell fixed and all atoms free, but for one far atom in each layer, whose two coordinates along the layer were fixed to keep the layers in register. Forms were relaxed from many starts and joined by climbing-image elastic bands, in r²SCAN at 420 eV, in 72 sites with one mean-value k-point. The search then went on from its low forms and hops in 192 sites with one mean-value k-point. In all it took 58 relaxations and 18 bands in r²SCAN. r²SCAN's barrier is from single points on the deciding structures, at 520 eV with 2×2×2 k-points. Those runs were made earlier, and aren't among the times below.", "known_error": "It missed 10 loosely measured barriers of interstitials, most in nitrides, by 0.43 eV on average (at worst 1.15 too low).", "barrier_eV": 0.49}, {"method": "HSE06", "program": "dft", "how": "r²SCAN's value, plus the change from r²SCAN to HSE06 in self-consistent single points, in 72 sites at 520 eV with one mean-value k-point.", "known_error": "With its own structures it did about as well as r²SCAN on those.", "barrier_eV": 0.43}, {"method": "RPA+ on r²SCAN's orbitals", "program": "dft", "how": "r²SCAN's value, plus the change from r²SCAN to exact exchange with random-phase correlation and a local short-range correction, evaluated once on r²SCAN's orbitals. That is for the whole cell of 72 sites at 500 eV, without the cores' correlation, at the one k-point (½, ½, 0).", "known_error": "It wasn't checked on this sort of defect, and was no nearer than r²SCAN to other guests' measured barriers. Another k-point moved its change by up to 0.24 eV in a test with a small gap, and by 0.03 or less in four others.", "barrier_eV": 0.51, "each_run_with_its_scf": ["30.1 minutes on 32 vCPUs, with 23 GiB", "27.7 minutes on 32 vCPUs, with 23 GiB"]}, {"method": "RPA+ on HSE06's orbitals", "program": "dft", "how": "HSE06's value, plus the change from HSE06 to exact exchange with random-phase correlation and a local short-range correction, evaluated once on HSE06's orbitals. That is for the whole cell of 72 sites at 500 eV, without the cores' correlation, at the one k-point (½, ½, 0).", "known_error": "It wasn't checked on this sort of defect, and was no nearer than r²SCAN to other guests' measured barriers. Other k-points moved its change by up to 0.05 eV in five hops in Si and Ge.", "doubts": ["Some of these results are doubtful; see the notes after them."], "barrier_eV": 0.51, "each_run_with_its_scf": ["31.3 minutes on 32 vCPUs, with 29 GiB", "28.9 minutes on 32 vCPUs, with 29 GiB"], "notes_on_the_results": {"doubts": ["The program warned of gap_may_close, as given below."]}}, {"method": "CCSD(T) embedded in RPA+", "program": "dft", "how": "The value in RPA+ on HSE06's orbitals, plus the change when coupled cluster with singles, doubles and perturbative triples replaces it for 58 electrons on and around 1 Zn and 6 S, in the same cell and at the same k-point. It keeps about 8 to 11 virtual natural orbitals for each occupied one, with an MP2 correction for more. The rest of the crystal stays in RPA+.", "known_error": "It wasn't checked on this sort of defect, and was no nearer than r²SCAN to other guests' measured barriers. A larger region or more virtual orbitals moved it by up to 0.03 eV in five simple closed-shell hops.", "doubts": ["Some of these results are doubtful; see the notes after them."], "barrier_eV": 0.52, "each_run_with_its_scf_and_rpa": ["75.6 minutes on 32 vCPUs, with 39 GiB", "69.9 minutes on 32 vCPUs, with 39 GiB"], "notes_on_the_results": {"doubts": ["The program warned of gap_may_close, as given below."]}}], "warnings_in_those_runs": {"gap_may_close": "In an SCF for embedding: The band gap may be spurious or overestimated because this calculation uses exact exchange with too few k-points.", "correlation_precision": "With these settings, the correlated method runs partly below double precision."}, "structures": {"about": "r²SCAN's places in the smaller cell, in Å, of the atoms near the change, at the minimum and then at the saddle, where like atoms are paired by nearness. The saddle needn't lie beside the minimum, so the arrows needn't show a single hop, and an atom's periodic image may be nearer to the guest than the place that is shown. A star marks CCSD(T)'s region.", "unit_cell_ang": [[3.169, 0.0, 0.0], [-1.585, 2.744, 0.0], [0.0, 0.0, 12.324]], "supercell_ang": [[9.507, 5.489, 0.0], [0.0, -10.978, 0.0], [0.0, 0.0, -12.324]], "atoms": ["Zn* 0.00 0.00 0.00 → -0.90 -0.53 0.19", "S* -1.59 -0.91 -1.59 → -1.61 -0.92 -1.79", "S* 0.01 -1.82 1.59 → 0.11 -1.87 1.62", "S* -1.58 0.92 1.59 → -1.56 1.03 1.62", "S* 1.58 -0.92 -1.59 → 1.55 -0.91 -1.60", "S* -0.01 1.83 -1.59 → -0.02 1.81 -1.60", "S* 1.59 0.92 1.59 → 1.61 0.92 1.57", "S -3.15 -1.82 1.56 → -3.14 -1.82 1.55", "Mo -1.59 -0.91 3.14 → -1.56 -0.91 3.14"]}, "run_times": ["r²SCAN single point, in the DFT code, 2 runs (73 atoms): 10 s each on 16 vCPUs (AMD EPYC).", "HSE06 single point, in the DFT code, 2 runs (73 atoms): 62 to 78 s each on 16 vCPUs (AMD EPYC).", "RPA+ single point on r²SCAN's orbitals, in the DFT code, 2 runs (73 atoms): 1,664 to 1,807 s each on 32 vCPUs (AMD EPYC).", "RPA+ single point on HSE06's orbitals, in the DFT code, 2 runs (73 atoms): 1,733 to 1,878 s each on 32 vCPUs (AMD EPYC).", "CCSD(T) within RPA+ single point on HSE06's orbitals, in the DFT code, 2 runs (73 atoms): 4,194 to 4,540 s each on 32 vCPUs (AMD EPYC)."]}